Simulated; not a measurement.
{"formula": "Y3CuSnS7", "space_group": "P6_3", "property": "vacancy", "of": {"defect": "Cu vacancy", "charge": 0}, "method": {"name": "r²SCAN supercell, relaxed in a fixed cell", "program": "dft", "known_error": "In 25 pure metals the vacancy's energy was 0.3 eV from the measured one on average and up to 1.1 eV off, and five vacancies other than O's in compounds with a gap were 0.2 to 1.1 eV too low; no alloy or metallic compound was checked, and of magnetic compounds only two oxides, whose O vacancies were 0.3 and 0.9 eV too high."}, "notes": ["It is in a supercell of 72 atoms that repeats every 11.6 Å.", "In the compound the chemical potential of Cu is at most its element's, and wherever it is lower, the vacancy costs less by as much.", "This functional tends to spread holes that may really be localised, with a distortion and a deep level, and no starting structure was made to localise a single one.", "Only the neutral defect was calculated, though in a crystal with a gap a charged one may cost less.", "The values leave out spin–orbit coupling.", "The remaining notes are on the crystal's structure and ground state.", "r²SCAN puts Cu's and Ag's filled d levels too high, so such a compound's gap is typically 0.6 to 1.1 eV too narrow, and can close."], "caution": "Some of these results are doubtful; see the notes after them.", "values": {"formation_energy_with_its_atom_put_in_its_element_eV": 1.4, "the_same_with_no_atom_moved_eV": 1.65, "element_as": "fcc Cu (space group Fm-3m)", "change_of_net_moment_muB": null}, "structure": {"cell": {"a": 9.736, "c": 6.259}, "sites": [["Y", "6c", 0.1526, 0.3602, 0], ["Cu", "2a", 0, 0, 0.3847], ["Sn", "2b", "1/3", "2/3", 0.5648], ["S", "2b", "1/3", "2/3", 0.184], ["S", "6c", 0.0831, 0.5612, 0.7449], ["S", "6c", 0.1161, 0.2607, 0.4173]], "relaxed_in": "r²SCAN", "starting_structure": "a calculated one from the Materials Project"}, "ground_state": {"method": "r²SCAN", "program": "dft", "energy_above_hull_meV_per_atom": 15, "magnetic_order": "none"}, "notes_on_the_results": {"notes": ["Relaxing moves the nearest atoms: 3 S by 0.02 Å outwards.", "It has no moment in this cell, where both spins share an odd number of electrons equally, though a lone vacancy would have at least one unpaired. The crystal's gap in r²SCAN is 1.84 eV, and the vacancy leaves 1.0 holes in the valence band or near it. Electrons or holes crowd the band of so small a cell, and an estimate of that, 0.16 eV, has been taken off the energy. Even so, the vacancy's energy can lie 0.5 eV from a lone one's.", "A learned potential (PET-OMat) gave DFT its first guess, and found no other low minimum by pushing the atoms around this vacancy. A further starting structure for DFT had a new bond between two of the vacancy's anions. That gave no clearly lower form."]}, "run_times": {"this_property": ["The learned potential PET-OMat, relaxations of a supercell with a vacancy (71 atoms, 1 defect position): 30 s on 16 vCPUs (Intel Xeon).", "r²SCAN relaxation in a fixed cell, 3 runs (4 k-points): from 16 s (71 atoms, 5 steps) to 80 s (71 atoms, 10 steps) on 16 vCPUs (Intel Xeon), summing to 2.1 min.", "r²SCAN single point, 5 runs (71 atoms): from 29 s to 2.3 min (both of those: 4 k-points, spin-polarised) on 16 vCPUs, summing to 5.1 min.", "r²SCAN single point, 3 runs: from 15 s (24 atoms, 12 k-points) to 54 s (24 atoms, 81 k-points) on 4 vCPUs (Intel Xeon), summing to 1.9 min.", "Together these used 2.2 vCPU-hours.", "Its runs, timed or not, include those on the perfect crystal, but not any shared ones behind its element's energy."]}}